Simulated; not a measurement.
{"formula": "Pd3In2Sb", "space_group": "Cmcm", "property": "Mössbauer parameters", "of": {"nucleus": "121Sb"}, "method": {"name": "r²SCAN", "program": "dft", "known_error": "In our tests its isomer shifts missed 16 measured ones by 0.5 mm/s on average, and its quadrupole couplings missed 83 measured ones of various elements, three of them Sb's, by 10% in the median."}, "notes": ["The parameters are for atoms at rest. Velocities are for the γ ray of 37.13 keV. The coupling is eQVzz, for the ground level's tabulated quadrupole moment Q of −543 mb (Stone, IAEA, INDC(NDS)-0833, 2021).", "The isomer shift is against InSb, from the density at the nucleus by a straight line that is fitted to the measured shifts of 16 sites. In our tests that line put InSb itself at +0.47 mm/s, and not at zero. How well it ranks similar crystals hasn't been tested.", "Spin–orbit coupling is left out, which can move the gradients at and beside In and Sb. In our tests it moved some heavy elements' by next to nothing, and Bi's in Bi₂Se₃ by over half."], "values": {"sites": {"Sb": {"isomer_shift_mm_per_s": 0.3, "quadrupole_coupling_mm_per_s": 1.85, "Vzz_1e21_V_per_m2": -4.21, "asymmetry": 0.51, "Vzz_axis": "along b"}}}, "structure": {"cell": {"a": 12.316, "b": 7.037, "c": 5.599}, "sites": [["Pd", "4a", 0, 0, 0], ["Pd", "8e", 0.3403, 0, 0], ["In", "8g", 0.1722, 0.1616, 0.25], ["Sb", "4c", 0, 0.6764, 0.25]], "relaxed_in": "r²SCAN", "starting_structure": "a calculated one from the Alexandria database"}, "ground_state": {"method": "r²SCAN", "program": "dft", "energy_above_hull_meV_per_atom": 23, "magnetic_order": "none"}, "notes_on_the_results": {"notes": ["By Löwdin's projections, Sb's valence shell holds 1.62 s and 3.26 p electrons, of which the p orbital along the axis of Vzz holds 1.11 electrons, and the two across it 1.08 each on average. These counts move charge from anions to cations, so they compare only between sites with like neighbours, and to about 0.03 electron. In our tests an imbalance of under 0.2 electron followed the gradient poorly. In a few test crystals an s electron was worth about −19 mm/s of shift, and a p electron +1."]}, "run_times": {"this_property": ["r²SCAN single point with electric field gradients (12 atoms, 864 k-points): 21 s on 16 vCPUs (AMD EPYC).", "r²SCAN single point with electric field gradients (12 atoms, 360 k-points): 44 s on 4 vCPUs (AMD EPYC).", "r²SCAN single point (12 atoms, 360 k-points): 59 s on 4 vCPUs (AMD EPYC).", "Together these used 12 vCPU-minutes."]}}